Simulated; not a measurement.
{"formula": "Nb4W3Mo", "space_group": "Pmmm", "property": "Bader charges", "method": {"name": "r²SCAN, with Bader's analysis of the density", "program": "our DFT code", "known_error": "In our tests on over 100 crystals, our DFT code's and VASP's mean charges of an element differed by 0.01 e in the median, and by about 0.3 e at most, in perchlorates, where our DFT code's match a calculation with all the electrons."}, "notes": ["Sites are numbered by element in the order of the structure's list, and are given only where an element's atoms differ by 0.05 e or more.", "A Bader charge is not an oxidation state: in a salt it's usually smaller, and in an alloy it also counts how the atoms share the space.", "Our own script averages the atoms' charges, and gives any maximum of the density on a bond between two like atoms of a non-metal or metalloid to those atoms.", "Electrons between the atoms, as in an electride, count as an atom's unless the density has a maximum there.", "The values leave out spin–orbit coupling."], "structure": {"cell": {"a": 3.227, "b": 4.56, "c": 9.117}, "sites": [["Nb", "1a", 0, 0, 0], ["Nb", "1c", 0, 0, 0.5], ["Nb", "2r", 0, 0.5, 0.2511], ["W", "1f", 0.5, 0.5, 0], ["W", "2s", 0.5, 0, 0.2495], ["Mo", "1h", 0.5, 0.5, 0.5]], "relaxed_in": "r²SCAN", "starting_structure": "a calculated one from the Alexandria database"}, "values": {"mean_charges_e": {"Nb": 0.66, "W": -0.71, "Mo": -0.48}, "charges_of_unlike_sites_e": {"Nb1": 0.68, "Nb2": 0.63, "Nb3": 0.66, "W1": -0.67, "W2": -0.74}, "mean_basin_volumes_Å3": {"Nb": 14.5, "W": 19.4, "Mo": 17.9}}, "ground_state": {"method": "r²SCAN", "program": "our DFT code", "energy_above_hull_meV_per_atom": 22, "magnetic_order": "none"}, "run_times": {"this_property": ["Our DFT code, r²SCAN single point with Bader charges (8 atoms, 640 k-points): 42 s on 4 vCPUs (AMD EPYC)."]}}